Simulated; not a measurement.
{"formula": "La4IrSe3", "space_group": "Cmmm", "property": "relaxed structure and formation energy", "method": {"name": "r²SCAN+rVV10", "program": "dft", "known_error": "On compounds with a large volume per atom in our tests, it missed measured formation enthalpies by 0.06 eV per atom and volumes by 1.7% on average. Its competing phases and elements may have used any of our builds. Put on one zero, their energies agreed within 0.13 meV per atom in nine of ten, but about one magnetic run in fifty ended in another state."}, "notes": ["A learned potential took the relaxation's first steps, and DFT finished it. No distortion of lower symmetry was looked for, except any that an order of spins or orbitals brings, so the crystal may be unstable against one.", "The values with spin–orbit coupling rest on a further run, with no atom moved. All the others leave it out.", "The hull is built from a list of measured and predicted phases of these elements, in the same method. Most of those were relaxed by a learned potential and then loosely by DFT, which in a few left the potential's cell as it was.", "In our tests the cohesive energies of 22 transition metals missed by 0.4 eV per atom on average, and a compound carries its elements' errors in proportion.", "The states at the Fermi level are averaged over about 0.1 eV.", "A label such as La1 counts that element's sites, in the structure's order.", "The formation energy is relative to double hcp La, fcc Ir and trigonal Se.", "Our list of phases has no other structure of this formula, so none was compared."], "values": {"formation_energy_eV_per_atom": -1.884, "energy_above_hull_meV_per_atom": 21, "cohesive_energy_eV_per_atom": 5.96, "band_gap_eV": 0.0, "states_at_fermi_level_per_eV_per_atom": 0.77, "unenhanced_sommerfeld_coefficient_mJ_per_K2_per_mol_of_atoms": 1.83, "density_g_per_cm3": 7.23, "volume_Å3_per_atom": 28.26, "magnetic_order": "none", "formation_energy_with_spin_orbit_eV_per_atom": -1.878, "band_gap_with_spin_orbit_eV": 0.0, "states_at_fermi_level_with_spin_orbit_per_eV_per_atom": 0.68, "dimensions_of_bonding": 3, "is_polar": false, "nearest_neighbours_Å": {"La–Ir": 2.79, "La–Se": 3.01}, "neighbours": {"La1": "2 Ir at 2.99 Å and 4 Se (2 at 3.01 and 2 at 3.14 Å)", "La2": "1 Ir at 2.79 Å and 5 Se (4 at 3.07 and 1 at 3.23 Å)", "Ir": "6 La (2 at 2.79 and 4 at 2.99 Å) [octahedron]", "Se1": "6 La (4 at 3.14 and 2 at 3.23 Å)", "Se2": "6 La (2 at 3.01 and 4 at 3.07 Å)"}, "lowest_mixture_of_other_formulas": [{"formula": "La6IrSe5", "space_group": "C2/m", "share_of_atoms": 0.9, "formation_energy_eV_per_atom": -2.033, "structure_is_from": "Alexandria"}, {"formula": "LaIr", "space_group": "P6_3/mmc", "share_of_atoms": 0.1, "formation_energy_eV_per_atom": -0.748, "structure_is_from": "Alexandria"}], "energy_above_that_mixture_meV_per_atom": 21}, "structure": {"cell": {"a": 8.853, "b": 12.038, "c": 4.243}, "sites": [["La", "4g", 0.2615, 0, 0], ["La", "4j", 0, 0.2684, 0.5], ["Ir", "2c", 0.5, 0, 0.5], ["Se", "2d", 0, 0, 0.5], ["Se", "4e", 0.25, 0.25, 0]], "relaxed_in": "r²SCAN+rVV10", "before_relaxation": {"source": "a calculated one from the Alexandria database", "space_group": "Cmmm", "cell": {"a": 8.752, "b": 12.282, "c": 4.234}, "sites": [["La", "4g", 0.2717, 0, 0], ["La", "4j", 0, 0.2556, 0.5], ["Ir", "2c", 0.5, 0, 0.5], ["Se", "2d", 0, 0, 0.5], ["Se", "4e", 0.25, 0.25, 0]]}}, "notes_on_the_results": {"notes": ["Through its 4 Se, La1 shares edges with 5 La, and corners with 10 La (La–Se–La 84 to 180°). Through its 5 Se, La2 shares edges with 8 La, and corners with 9 La (La–Se–La 84 to 180°). That count leaves out Ir.", "The relaxed crystal is itself among the listed phases, one from Alexandria.", "No lower state came from starting with parallel or opposed spins."]}, "run_times": {"relaxation_and_ground_state": ["The learned potential PET-MAD, first guess at the structure, which DFT may not use (8 atoms): 11 s on 4 vCPUs (AMD EPYC).", "r²SCAN+rVV10 single point, 7 runs (8 atoms): from 11 s (144 k-points, light settings) to 25 s (144 k-points, spin-polarised, light settings) on 4 vCPUs (AMD EPYC), summing to 2.4 min.", "r²SCAN+rVV10 single point, 4 runs (spin-polarised, light settings): from 19 s (8 atoms, 144 k-points) to 37 s (16 atoms, 72 k-points) on 16 vCPUs (AMD EPYC), summing to 1.8 min.", "r²SCAN+rVV10 relaxation (8 atoms, 180 k-points, 7 steps): 15 s on 16 vCPUs (AMD EPYC).", "r²SCAN+rVV10 single point with band energies (8 atoms, 224 k-points, bands at 183 k-points): 12 s on 16 vCPUs (AMD EPYC).", "r²SCAN+rVV10 single point with density of states (8 atoms, 105 k-points, 840-point k-mesh for the density of states): 8 s on 16 vCPUs (AMD EPYC).", "r²SCAN+rVV10+SOC single point with density of states (8 atoms, 105 k-points, 840-point k-mesh for the density of states): 45 s on 16 vCPUs (AMD EPYC).", "Together these used 60 vCPU-minutes."]}}